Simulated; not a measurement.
{"step": "Al(CH3CH(CH2)CH3)3Cl* → Al(CH3CH(CH2)CH3)3* + Cl*", "abbreviations": {"CH3CH(CH2)CH3": "isobutyl, C4H9"}, "face": "D0₂₃-ZrAl₃(110)", "about": "Part of a network of reactions for the thermal atomic layer deposition of ZrAl3 on itself. The slab was cut from the crystal at rev-vdW-DF2's lattice (a = 4.007, c = 17.296 Å), and is 8.6 Å thick, with its lowest 57% of atoms held and Al outermost. In rev-vdW-DF2 it had the lowest surface energy of 26 endings of 5 low-index faces that aren't polar, each in its smallest cell, at chemical potentials midway between those of the film's equilibria with its two neighbouring solids. In rev-vdW-DF2's tests of this slab with Cl, CO and an adatom, a finer k-mesh than the energies' moved an energy of adsorption by up to 0.03 eV (1.9%), a wider cell (where the site was the same) by 0.01 eV (0.7%), and more held layers by 0.05 eV (3.6%), where the percentages are of those energies' mean size. The film is taken to be this form of the crystal, though it may grow in another, or be amorphous.", "method": "Plane-wave PAW DFT in our DFT code. rev-vdW-DF2 made the structures and vibrations, from starts that learned potentials proposed, and r²SCAN+rVV10, optB88-vdW and RPBE are single points on those structures. optB88-vdW is close kin to rev-vdW-DF2, so their agreement shows little, and RPBE has no dispersion, so it binds large fragments too weakly. A star marks what is adsorbed. Each fragment is alone in its cell on a clean face, where a film that grows is crowded and rough. Energies are electronic, with no zero-point energy unless they say so. The slab is Al110Zr30, with its lowest 80 atoms held, in a cell of 2.45 nm² by 27.5 Å, with a dipole correction. Its k-mesh is 2×2 shifted for structures and 2×2 shifted for energies, which are extrapolated from a Gaussian smearing of 0.2 eV. Each energy had a search for lower electronic states. rev-vdW-DF2's also tested for a magnet, and the other methods have spin only where it found one. Wavenumbers are with the slab held still, so by the reduced mass the stretch of a bond to one of its atoms is too low, by up to about half where that atom is much the lighter. Reactants and products are each at their lowest found, and apart, from runs that aren't among those timed here. For a metal complex that any cycle doses, a whole silane, H2, O2, O3 and N2O, that is only among the forms in which it lands from the gas. Atoms count as bonded within 1.22 times the sum of their covalent radii plus 0.1 Å, and hollows of different stacking aren't told apart.", "search": "The learned potential PET-MAD began 18 scans and 40 guesses with the bonds half made, and refined the lowest, which it also tried at 24 other places. Another learned potential climbed from 32 copies of the lowest tops. DFT tried 4 of the lowest paths, and a lower one may exist. Moves between sites and conformers are taken to be faster than the step. One calculator jumped between all these structures, which is the likely cause of any warning on its trajectory's energy.", "known_errors": ["Against 15 barriers of small molecules on Ru, Rh, Ir and NiAl, derived from measurements (three are those of functionals that match molecular beams, one of them RPBE), the mean absolute error was 0.41 eV (46% of the mean size) in rev-vdW-DF2, 0.50 (55%) in r²SCAN+rVV10, 0.35 (39%) in optB88-vdW and 0.16 (18%) in RPBE. On average rev-vdW-DF2 put the 7 from the gas 0.56 eV (77%) too low, the 5 splittings on the surface 0.29 eV (31%) too low and the 3 recombinations 0.28 eV (22%) too high. In rev-vdW-DF2, 29 differences between them of over 0.2 eV (0.87 on average) were 58% off, and 86% had the right sign. So rev-vdW-DF2 missed our pass mark (0.2 eV and 25%, with differences under 50% off and 85% right in sign). RPBE met it. Trends between faces are barely tested. No measured case had a halogen, a precursor or a large ligand, or was on Mo or a silicide.", "In all 26 whole reactions that were checked against tabulated enthalpies (of metal halides, carbonyls and RuO₄), all four methods put the way from the gaseous precursor to the film too far uphill, by a mean 1.6 to 1.9 eV a molecule (47% to 57% of the mean size). Their spread doesn't show this error, and how it's shared among the steps is unknown.", "A random 162 steps were searched again on PET-MAD alone, about three times as hard and from another seed. In rev-vdW-DF2 its top was over 0.1 eV lower (about 14% of a typical barrier) in 24, and that much higher in 11. Only 10 of the lower ones were converged saddles that lead to the products, and those were at most 0.5 eV lower.", "As a test of the program alone, VASP made r²SCAN+rVV10 single points on the same structures for 1099 steps of smaller fragments without spin. Its barriers differed from our DFT code's by a mean 0.004 eV (0.6% of their mean size), and by at most 0.03."], "outcome": "The top is a saddle that was converged on DFT's forces, with a negative curvature along its mode. DFT relaxations from its two sides gave the structures before and after it. Those could stop at 0.05 eV/Å, so either may be a shelf and no true minimum.", "top_above_the_reactants_eV": {"rev-vdW-DF2": 0.41, "r²SCAN+rVV10": 0.5, "optB88-vdW": 0.37, "RPBE": 0.47, "range": "0.13 eV, 30% of their mean size (0.13 eV without RPBE)"}, "rates": {"about": "By transition-state theory, at kT/h over the highest in free energy of the top and the two sides, with no tunnelling, diffusion or count of equivalent paths. Where two fragments meet, a constant is per site, and is to be multiplied by both coverages. The adsorbate's atoms vibrate harmonically on a rigid slab, with imaginary modes and those under 50 cm⁻¹ raised to that, which understates the entropy of what is loosely bound.", "°C": [200, 300, 400], "forward": {"rev-vdW-DF2_zero_point_change_to_the_top_eV": 0.0, "rev-vdW-DF2_prefactor_over_the_top_at_300_°C_per_s": "1.2e+13", "log10_rate_constant_per_s": {"rev-vdW-DF2": [8.8, 9.5, 10.1], "r²SCAN+rVV10": [7.7, 8.7, 9.4], "optB88-vdW": [9.1, 9.8, 10.3], "RPBE": [8.1, 9.0, 9.6], "range": [1.4, 1.1, 0.9], "range_without_RPBE": [1.4, 1.1, 0.9]}}}, "in_rev-vdW-DF2": {"apart": {"Al(CH3CH(CH2)CH3)3Cl*": "C to 1 Al; Cl to 1 Al", "Cl*": "Cl to 2 Al"}, "along_the_path": {"before": {"eV_against_the_top_on_the_structures_mesh": -0.07, "parting_Al1–Cl41_Å": 2.54, "bonded": "Cl to 1 Al"}, "top": {"eV_against_the_top_on_the_structures_mesh": 0.0, "parting_Al1–Cl41_Å": 3.46, "bonded": "Cl to 1 Al"}, "after": {"eV_against_the_top_on_the_structures_mesh": -0.26, "parting_Al1–Cl41_Å": 5.09, "bonded": "Cl to 2 Al"}}, "at_the_top": {"bonds_to_the_slab_Å": {"Cl41–Al(s)": [2.22]}, "own_bonds_Å": {"Al1–C2": 1.98, "C2–C5": 1.54, "C5–C7": 1.53, "C5–C11": 1.53, "Al1–C15": 1.99, "C15–C18": 1.54, "C18–C20": 1.53, "C18–C24": 1.53, "Al1–C28": 2.02, "C28–C31": 1.54, "C31–C33": 1.53, "C31–C37": 1.53}, "bader_charge_e": -0.97, "bader_charges_e": {"Al1": 2.21, "C2": -0.68, "C5": 0.08, "C7": 0.02, "C11": 0.01, "C15": -0.68, "C18": 0.1, "C20": 0.02, "C24": 0.02, "C28": -0.68, "C31": 0.08, "C33": 0.02, "C37": 0.02, "Cl41": -0.84}, "work_function_eV": {"clean": 4.21, "with_it": 4.22}, "largest_move_of_a_slab_atom_Å": 0.19, "wavenumbers_cm-1": "33i 26 29 33 36 39 50 52 63 65 75 92 97 99 111 115 129 166 201 212 234 252 262 263 267 281 301 331 333 354 371 375 379 404 445 482 516 575 597 631 664 729 781 794 805 889 892 897 930 933 939 941 944 951 962 987 999 1011 1018 1057 1127 1137 1157 1158 1161 1168 1177 1181 1194 1281 1293 1296 1298 1314 1317 1338 1338 1351 1356 1357 1364 1378 1384 1388 1408 1420 1424 1427 1430 1434 1437 1440 1444 1448 1452 1457 2753 2785 2815 2853 2865 2878 2887 2889 2892 2913 2915 2922 2922 2924 2941 2959 2960 2971 2978 2981 2989 2994 2999 3002 3002 3004 3009", "structure_Å": "Al1 0.00 0.00 3.84; C2 1.89 -0.37 4.31; H3 2.16 0.22 5.21; H4 1.90 -1.42 4.64; C5 2.97 -0.15 3.23; H6 2.53 -0.37 2.23; C7 4.15 -1.11 3.40; H8 4.63 -0.96 4.39; H9 4.92 -0.95 2.63; H10 3.81 -2.16 3.34; C11 3.47 1.30 3.21; H12 2.66 2.02 3.02; H13 3.93 1.56 4.18; H14 4.24 1.45 2.43; C15 -1.40 -0.86 4.96; H16 -1.61 -0.09 5.74; H17 -0.87 -1.67 5.50; C18 -2.75 -1.40 4.45; H19 -3.31 -1.80 5.32; C20 -3.63 -0.33 3.81; H21 -3.84 0.50 4.51; H22 -3.14 0.10 2.92; H23 -4.60 -0.75 3.49; C24 -2.56 -2.57 3.48; H25 -3.53 -3.00 3.17; H26 -1.94 -3.37 3.91; H27 -2.04 -2.22 2.57; C28 -0.36 1.52 2.57; H29 0.61 1.60 2.01; H30 -1.13 1.18 1.84; C31 -0.74 2.91 3.13; H32 -0.72 3.64 2.29; C33 -2.16 2.93 3.69; H34 -2.90 2.60 2.94; H35 -2.44 3.95 4.00; H36 -2.26 2.27 4.56; C37 0.26 3.41 4.17; H38 -0.02 4.41 4.53; H39 1.28 3.47 3.76; H40 0.28 2.74 5.05; Cl41 0.82 -3.02 2.35; Al(s) 0.40 -3.09 0.17"}}, "notes": ["Al(CH3CH(CH2)CH3)3* has no energy, as it relaxed to Al(CH3CH(CH2)CH3)* + 2 CH3CH(CH2)CH3*.", "Whatever has over nine atoms other than H is in a wider cell than the rest. Each energy is taken against its own cell's clean slab."], "run_times": ["a search for a fragment's poses with the learned potential PET-MAD (181 atoms): 1,992 s on 16 vCPUs (Intel Xeon).", "a search for a step's saddles with the learned potential PET-MAD (181 atoms): 2,537 s on 16 vCPUs (AMD EPYC).", "rev-vdW-DF2 search for a saddle and its ends in our DFT code, with the learned potential PET-MAD choosing the steps, 2 runs (181 atoms): 3,010 to 4,260 s each on 16 vCPUs (Intel Xeon).", "rev-vdW-DF2 relaxation of a slab in our DFT code (140 atoms): 65 s on 16 vCPUs (AMD EPYC).", "rev-vdW-DF2 single point on a slab in our DFT code, with a search for lower electronic states, 3 runs (140 to 181 atoms): 54 to 816 s each on 16 vCPUs (AMD EPYC, Intel Xeon).", "r²SCAN+rVV10 single point on a slab in our DFT code, with a search for lower electronic states, 2 runs (140 to 181 atoms): 150 to 318 s each on 16 vCPUs (AMD EPYC, Intel Xeon).", "optB88-vdW single point on a slab in our DFT code, with a search for lower electronic states, 2 runs (140 to 181 atoms): 87 to 191 s each on 16 vCPUs (Intel Xeon).", "RPBE single point on a slab in our DFT code, with a search for lower electronic states, 2 runs (140 to 181 atoms): 33 to 71 s each on 16 vCPUs (AMD EPYC).", "searches for saddles and their ends with a learned potential, and not DFT (181 atoms): 22 s on one shared H100.", "rev-vdW-DF2 force constants of an adsorbate by finite differences in our DFT code, 7 runs (181 atoms): 1,324 to 4,732 s each on 16 vCPUs (AMD EPYC, Intel Xeon)."]}